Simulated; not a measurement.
{"formula": "YCoC2", "space_group": "Cmcm", "property": "Bader charges", "method": {"name": "r²SCAN, with Bader's analysis of the density", "program": "our DFT code", "known_error": "In our tests on over 100 crystals, our DFT code's and VASP's mean charges of an element differed by 0.01 e in the median, and by about 0.3 e at most, in perchlorates, where our DFT code's match a calculation with all the electrons."}, "notes": ["A Bader charge is not an oxidation state: in a salt it's usually smaller, and in an alloy it also counts how the atoms share the space.", "Our own script averages the atoms' charges, and gives any maximum of the density on a bond between two like atoms of a non-metal or metalloid to those atoms.", "Electrons between the atoms, as in an electride, count as an atom's unless the density has a maximum there.", "The remaining notes are on the crystal's structure and ground state.", "The crystal lies 38 meV per atom above another structure of this formula, one built by analogy with a form of SmCoC₂, in space group Cc.", "r²SCAN puts the magnetic metals Cr, Fe and Co too low in energy beside many of their compounds, so one that has been made can seem unstable, most of all where that element is among its competing phases."], "caution": "The crystal's structure or ground state is in some doubt; see the notes after the results.", "structure": {"cell": {"a": 4.118, "b": 9.186, "c": 4.852}, "sites": [["Y", "4c", 0, 0.3196, 0.25], ["Co", "4a", 0, 0, 0], ["C", "8g", 0.169, 0.5845, 0.25]], "relaxed_in": "r²SCAN", "starting_structure": "a calculated one from the Alexandria database"}, "values": {"mean_charges_e": {"Y": 1.8, "Co": 0.18, "C": -0.99}, "mean_basin_volumes_Å3": {"Y": 13.5, "Co": 11.7, "C": 10.3}}, "ground_state": {"method": "r²SCAN", "program": "our DFT code", "energy_above_hull_meV_per_atom": 38, "magnetic_order": "none"}, "notes_on_the_results": {"notes": ["The remaining notes are on the crystal's structure and ground state.", "Another structure of this formula, one from the Materials Project in space group Amm2, lies 33 meV per atom below the crystal."]}, "run_times": {"this_property": ["Our DFT code, r²SCAN single point with Bader charges (8 atoms, 960 k-points): 24 s on 4 vCPUs (Intel Xeon)."]}}